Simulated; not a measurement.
{"formula": "C12H12N2O2S2Zn", "space_group": "Fdd2", "property": "electric field gradients and quadrupole couplings", "method": {"name": "r²SCAN+rVV10", "program": "dft", "known_error": "In our tests on 74 crystals, 83 quadrupole couplings of various elements lay typically 10% from the measured ones, and within 25% four times in five, though small ones can be far off."}, "notes": ["The gradients are for atoms at rest. Vzz is the tensor's principal value of largest size. A coupling is the size of eQVzz/h, for the isotope's tabulated quadrupole moment Q (Stone, IAEA, INDC(NDS)-0833, 2021). A site's number counts its element's sites in the structure's order.", "Our tests had no ²H, and no ¹⁴N in a molecule. Where water or a CH₃, NH₃ or NH₄ group turns, a measured coupling is an average, and can be far smaller.", "The remaining notes are on the crystal's structure and ground state.", "In a crystal of molecules, the gap in r²SCAN+rVV10 was typically 35 to 45% narrower than by G₀W₀ in our tests."], "caution": "Some of these results are doubtful; see the notes after them.", "values": {"sites": {"N": {"Vzz_1e21_V_per_m2": -3.75, "asymmetry": 0.2, "Vzz_axis": "at 88° to its shortest bond (to C)", "isotope": "14N", "quadrupole_coupling_size_MHz": 1.85, "highest_NQR_line_MHz": 1.48}, "H1": {"Vzz_1e21_V_per_m2": 2.96, "asymmetry": 0.08, "isotope": "2H", "quadrupole_coupling_size_MHz": 0.205, "highest_NQR_line_MHz": 0.158}, "H2": {"Vzz_1e21_V_per_m2": 2.82, "asymmetry": 0.06, "isotope": "2H", "quadrupole_coupling_size_MHz": 0.195, "highest_NQR_line_MHz": 0.149}, "H3": {"Vzz_1e21_V_per_m2": 2.73, "asymmetry": 0.08, "isotope": "2H", "quadrupole_coupling_size_MHz": 0.189, "highest_NQR_line_MHz": 0.145}, "H4": {"Vzz_1e21_V_per_m2": 2.68, "asymmetry": 0.09, "isotope": "2H", "quadrupole_coupling_size_MHz": 0.186, "highest_NQR_line_MHz": 0.143}, "H5": {"Vzz_1e21_V_per_m2": 2.82, "asymmetry": 0.13, "isotope": "2H", "quadrupole_coupling_size_MHz": 0.195, "highest_NQR_line_MHz": 0.153}, "H6": {"Vzz_1e21_V_per_m2": 2.68, "asymmetry": 0.11, "isotope": "2H", "quadrupole_coupling_size_MHz": 0.185, "highest_NQR_line_MHz": 0.144}, "Zn": {"Vzz_1e21_V_per_m2": -6.46, "asymmetry": 0.76, "isotope": "67Zn", "quadrupole_coupling_size_MHz": 19.1, "highest_NQR_line_MHz": 5.24}, "C1": {"Vzz_1e21_V_per_m2": -1.67, "asymmetry": 0.21}, "C2": {"Vzz_1e21_V_per_m2": 2.61, "asymmetry": 0.1}, "C3": {"Vzz_1e21_V_per_m2": 2.54, "asymmetry": 0.16}, "C4": {"Vzz_1e21_V_per_m2": -2.75, "asymmetry": 0.13}, "C5": {"Vzz_1e21_V_per_m2": 3.93, "asymmetry": 0.11}, "C6": {"Vzz_1e21_V_per_m2": -2.4, "asymmetry": 0.85}, "O": {"Vzz_1e21_V_per_m2": 12.9, "asymmetry": 0.36, "isotope": "17O", "quadrupole_coupling_size_MHz": 8.0, "highest_NQR_line_MHz": 2.34}, "S": {"Vzz_1e21_V_per_m2": 19.0, "asymmetry": 0.06, "isotope": "33S", "quadrupole_coupling_size_MHz": 31.8, "highest_NQR_line_MHz": 15.9}}}, "structure": {"cell": {"a": 7.977, "b": 25.553, "c": 12.25}, "sites": [["N", "16b", 0.0045, 0.1673, 0], ["H", "16b", 0.0022, 0.4598, 0.047], ["H", "16b", 0.0209, 0.1362, 0.5155], ["H", "16b", 0.0152, 0.0715, 0.316], ["H", "16b", 0.0698, 0.3273, 0.6633], ["H", "16b", 0.0735, 0.2423, 0.9542], ["H", "16b", 0.0885, 0.2688, 0.5857], ["Zn", "8a", 0, 0, 0.9875], ["C", "16b", 0.0156, 0.1145, 0.9882], ["C", "16b", 0.0524, 0.3791, 0.0828], ["C", "16b", 0.067, 0.4326, 0.0998], ["C", "16b", 0.087, 0.2013, 0.9339], ["C", "16b", 0.1052, 0.311, 0.5844], ["C", "16b", 0.1182, 0.0934, 0.902], ["O", "16b", 0.1153, 0.2933, 0.139], ["S", "16b", 0.0926, 0.4264, 0.5755]], "relaxed_in": "r²SCAN+rVV10", "starting_structure": "a measured one from the Crystallography Open Database"}, "ground_state": {"method": "r²SCAN+rVV10", "program": "dft", "energy_above_hull_meV_per_atom": 209, "magnetic_order": "none"}, "notes_on_the_results": {"notes": ["By Löwdin's projections, N's p orbital along the axis of Vzz holds 1.40 electrons, and the two across it 1.20 each on average. These counts move charge from anions to cations, so they compare only between sites with like neighbours, and to about 0.03 electron. In our tests such counts followed large changes of a gradient, but not always those of about 10%.", "Where the asymmetry is near 1, Vzz's sign and axis say little."]}, "run_times": {"this_property": ["r²SCAN+rVV10 single point with electric field gradients (62 atoms, 75 k-points): 33 s on 16 vCPUs (AMD EPYC).", "r²SCAN+rVV10 single point (62 atoms, 75 k-points): 42 s on 16 vCPUs (AMD EPYC).", "Together these used 20 vCPU-minutes."]}}